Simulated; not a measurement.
{"material": "amorphous Si₅₇Sr₂₂Zr₁₅Al₆ oxide", "family": "silicate glasses and oxynitrides", "design": {"base": "Si", "second": "Zr", "second_percent": 15, "third": "Sr", "third_percent": 22, "fourth": "Al", "fourth_percent": 6, "nitrogen": 0}, "nominal_atomic_percent": {"Al": 2.18, "O": 63.64, "Si": 20.73, "Sr": 8.0, "Zr": 5.45}, "method": "One cell of this glass, which learned potentials quenched from the melt and DFT then relaxed. One cell's values scatter about the glass's. Springs kept the hot anions from pairing. So fast a quench leaves more disorder than a real glass has, and the composition may really crystallise or unmix. VASP then calculated the cells in r²SCAN+rVV10 at one k-point, without spin. A learned potential proposes how the ions follow a strain or a field, and directions in which it slides are pinned. That can leave one cell's modulus a fifth too high. The moduli are Voigt's averages, an upper bound. Neighbours are counted within 1.32 times the cation's usual distance to its three nearest anions, and their means are over the cations. The mean bond length averages each kind of bond's median. The formation energy is from the elements' crystals and molecules, with no correction. The electrons' responses are plain r²SCAN's. The spectrum is of independent electrons on a finer mesh, with the empty bands raised by HSE06's shift. Tauc's line is fitted where α is 30,000 to 200,000 per cm, and no gap is given where it ends well below the cells' lowest transitions. The index is at 633 nm, from ε∞ in a finite field, with that spectrum's dispersion.", "check_against_measurements": {"summary": "Against measurements on dense films and bulk glasses of oxides and oxynitrides, this method's mean error, and its root-mean-square error in a change, were: density 1% low and 5% (45 cases); Young's modulus 18% low and 21% (29 cases); index 1% high and 3% (34 cases); dielectric constant κ 3% low and 37% (76 cases); Tauc gap 13% low and 23% (31 cases, and 1 with no value). Over amorphous materials of all sorts, they were 1% high and 2% for 50 bond lengths, and 1% high and 13% for 53 coordination numbers. No formation energy or thermal conductivity was compared.", "properties": {"density": {"bar": "met", "least_change_taken_as_resolved": "12%"}, "Young's modulus": {"bar": "missed, with an error in a change of 21% (23% among films), against a bar of 11% and 64% for predicting no change", "least_change_taken_as_resolved": "26%"}, "refractive index": {"bar": "missed, with an error in a change of 4.1% among films, against a bar of 3.5% and 19% for predicting no change", "least_change_taken_as_resolved": "7%"}, "dielectric constant κ": {"bar": "missed, with an error in a change of 37% (45% among films), against a bar of 15% and 90% for predicting no change", "least_change_taken_as_resolved": "57%"}, "Tauc gap": {"bar": "missed, with an error in a change of 23%, against a bar of 9% and 39% for predicting no change", "least_change_taken_as_resolved": "26%"}, "mean bond length": {"bar": "missed, with an error in a change of 2.7% among films, against a bar of 2% and 22% for predicting no change", "least_change_taken_as_resolved": "4%"}, "mean coordination number": {"bar": "missed, with an error in a change of 13% (15% among films), against a bar of 10% and 69% for predicting no change", "least_change_taken_as_resolved": "17%"}}}, "atoms_in_the_cell": {"Al": 2, "O": 63, "Si": 21, "Sr": 8, "Zr": 5}, "density_g_per_cm3": 3.23, "youngs_modulus_gpa": 73.906, "mean_coordination": 4.778, "mean_bond_length_angstrom": 2.005, "formation_energy_ev_per_atom": -3.178, "static_dielectric_constant": 7.943, "refractive_index": 1.633, "tauc_gap_ev": 6.282, "bulk_modulus_gpa": 52.447, "shear_modulus_gpa": 29.209, "electronic_dielectric_constant": 2.623, "hse06_gap_between_levels_at_gamma_ev": 5.452, "failures": [], "structure_from_the_learned_potential": {"cubic_cell_side_angstrom": 11.33, "positions_angstrom": {"Al": [[3.094, 1.238, 4.543], [7.184, 10.187, 0.44]], "O": [[6.931, 9.179, 6.424], [6.628, 3.643, 5.704], [10.57, 9.2, 2.151], [4.152, 1.997, 8.319], [9.426, 0.015, 8.195], [6.168, 0.251, 0.582], [0.485, 9.7, 10.137], [2.394, 11.306, 5.843], [4.203, 2.155, 5.551], [1.018, 10.159, 3.851], [10.49, 0.375, 2.861], [10.144, 5.844, 3.75], [3.112, 8.744, 2.564], [3.074, 6.666, 4.029], [0.194, 5.958, 9.592], [6.746, 10.982, 8.461], [8.632, 8.699, 4.132], [9.077, 4.873, 1.536], [2.944, 9.692, 11.085], [8.047, 6.742, 9.165], [6.139, 1.966, 2.817], [11.13, 3.33, 8.902], [9.743, 5.366, 7.811], [5.372, 8.131, 3.995], [7.946, 1.59, 9.769], [8.068, 9.918, 1.866], [8.512, 7.029, 6.39], [10.029, 8.078, 8.273], [2.507, 4.862, 10.311], [3.166, 6.917, 7.911], [6.321, 8.776, 11.24], [8.786, 2.28, 4.435], [11.149, 3.338, 5.623], [1.878, 0.67, 10.333], [5.975, 6.188, 6.062], [1.71, 1.76, 3.69], [4.876, 7.085, 1.441], [7.526, 5.973, 3.532], [8.9, 7.413, 1.792], [3.13, 4.554, 2.342], [3.293, 8.923, 5.257], [8.357, 10.41, 10.465], [11.166, 0.48, 5.612], [8.124, 4.222, 10.015], [9.58, 2.721, 0.219], [6.954, 0.388, 5.926], [2.072, 4.482, 4.872], [10.98, 3.113, 2.419], [5.885, 5.185, 8.957], [4.714, 10.543, 6.87], [4.675, 4.66, 4.355], [1.085, 10.83, 1.235], [4.283, 4.31, 6.982], [6.721, 6.08, 11.262], [6.905, 2.816, 0.532], [1.444, 6.921, 0.317], [4.38, 2.092, 0.781], [2.071, 2.811, 6.897], [4.381, 7.175, 10.39], [0.549, 9.47, 6.421], [0.906, 5.141, 7.219], [0.264, 4.497, 0.434], [4.253, 11.243, 4.238]], "Si": [[7.19, 5.504, 9.782], [11.15, 4.812, 8.432], [3.76, 8.111, 3.908], [8.979, 6.038, 2.723], [6.351, 10.589, 6.917], [3.726, 2.715, 7.008], [1.205, 3.976, 6.109], [3.146, 5.076, 3.836], [8.149, 2.805, 10.792], [9.01, 8.863, 2.582], [1.526, 10.575, 10.99], [10.279, 3.835, 1.186], [5.859, 1.701, 1.225], [5.412, 4.733, 5.817], [0.908, 10.617, 5.403], [3.806, 10.407, 5.54], [1.15, 5.527, 10.872], [9.068, 6.871, 7.879], [0.146, 10.503, 2.515], [5.681, 7.336, 0.055], [8.198, 0.081, 9.189]], "Sr": [[9.877, 8.432, 10.752], [2.066, 2.611, 1.29], [9.445, 9.721, 6.357], [4.359, 0.461, 10.023], [0.311, 1.156, 8.313], [1.173, 8.117, 8.204], [9.042, 4.676, 5.479], [5.715, 4.774, 2.024]], "Zr": [[3.903, 5.629, 8.949], [3.09, 7.968, 0.775], [10.879, 1.929, 4.06], [6.896, 1.916, 4.685], [6.993, 7.603, 5.014]]}}, "structure_relaxed_by_dft": {"cubic_cell_side_angstrom": 11.303, "positions_angstrom": {"Al": [[3.108, 1.253, 4.509], [7.167, 10.158, 0.453]], "O": [[6.943, 9.174, 6.407], [6.598, 3.68, 5.692], [10.579, 9.138, 2.149], [4.157, 1.999, 8.285], [9.381, 11.302, 8.153], [6.15, 0.242, 0.614], [0.45, 9.709, 10.099], [2.412, 11.302, 5.813], [4.237, 2.169, 5.51], [1.023, 10.118, 3.86], [10.472, 0.35, 2.841], [10.119, 5.823, 3.764], [3.154, 8.828, 2.5], [3.048, 6.692, 3.882], [0.186, 5.938, 9.58], [6.701, 10.944, 8.47], [8.635, 8.672, 4.131], [9.018, 4.825, 1.564], [2.934, 9.66, 10.976], [8.032, 6.729, 9.155], [6.065, 2.017, 2.809], [11.115, 3.297, 8.904], [9.722, 5.331, 7.801], [5.377, 8.153, 3.964], [7.91, 1.586, 9.731], [8.081, 9.88, 1.856], [8.486, 6.992, 6.381], [10.023, 8.046, 8.25], [2.491, 4.841, 10.305], [3.171, 6.895, 7.918], [6.302, 8.744, 11.239], [8.72, 2.273, 4.416], [11.112, 3.329, 5.603], [1.867, 0.696, 10.318], [5.917, 6.231, 6.072], [1.702, 1.755, 3.683], [4.861, 7.042, 1.464], [7.495, 5.958, 3.545], [8.881, 7.371, 1.792], [3.121, 4.501, 2.312], [3.278, 8.904, 5.204], [8.334, 10.383, 10.447], [11.131, 0.474, 5.601], [8.138, 4.209, 9.99], [9.555, 2.683, 0.232], [6.911, 0.419, 5.943], [2.042, 4.545, 4.85], [10.952, 3.092, 2.424], [5.886, 5.142, 8.935], [4.695, 10.493, 6.854], [4.639, 4.7, 4.344], [1.118, 10.774, 1.236], [4.259, 4.314, 6.961], [6.718, 6.042, 11.255], [6.88, 2.809, 0.524], [1.425, 6.927, 0.321], [4.35, 2.075, 0.731], [2.078, 2.788, 6.824], [4.379, 7.123, 10.381], [0.6, 9.481, 6.464], [0.917, 5.11, 7.22], [0.238, 4.5, 0.455], [4.277, 11.23, 4.217]], "Si": [[7.183, 5.479, 9.771], [11.13, 4.779, 8.426], [3.765, 8.13, 3.834], [8.951, 6.006, 2.735], [6.331, 10.566, 6.917], [3.729, 2.713, 6.969], [1.201, 3.971, 6.076], [3.116, 5.089, 3.786], [8.131, 2.79, 10.765], [9.016, 8.823, 2.577], [1.52, 10.557, 10.948], [10.238, 3.81, 1.199], [5.823, 1.705, 1.215], [5.379, 4.77, 5.803], [0.928, 10.603, 5.405], [3.808, 10.379, 5.506], [1.136, 5.518, 10.867], [9.052, 6.838, 7.867], [0.169, 10.454, 2.511], [5.675, 7.297, 0.082], [8.166, 0.073, 9.168]], "Sr": [[9.846, 8.408, 10.724], [2.042, 2.571, 1.267], [9.462, 9.665, 6.345], [4.352, 0.463, 9.995], [0.302, 1.115, 8.293], [1.195, 8.098, 8.22], [9.008, 4.642, 5.486], [5.72, 4.743, 2.046]], "Zr": [[3.896, 5.579, 8.933], [3.091, 7.965, 0.749], [10.808, 1.912, 4.056], [6.811, 1.933, 4.69], [6.978, 7.598, 5.007]]}}, "run_times": ["melt and quench on the learned potential PET-MAD-S 1.6 (with VASP's single points, to correct its pressure), 6 runs (99 to 102 atoms): 4,795 to 7,086 s each on 4 vCPUs (AMD EPYC).", "r²SCAN+rVV10 relaxation in VASP, 6 runs (99 to 102 atoms): 499 to 1,974 s each on 16 vCPUs (AMD EPYC, Intel Xeon).", "r²SCAN response to a field in VASP, 4 runs (99 to 102 atoms): 1,049 to 1,741 s each on 16 vCPUs (AMD EPYC, Intel Xeon).", "r²SCAN+rVV10 force constants in VASP, 4 runs (99 to 102 atoms): 437 to 867 s each on 16 vCPUs (AMD EPYC, Intel Xeon).", "r²SCAN+rVV10 elastic constants in VASP, 5 runs (99 to 102 atoms): 539 to 964 s each on 16 vCPUs (AMD EPYC).", "HSE06 levels in VASP, 4 runs (99 to 102 atoms): 171 to 280 s each on 16 vCPUs (AMD EPYC, Intel Xeon).", "r²SCAN optical spectrum in VASP, 4 runs (99 to 102 atoms): 477 to 902 s each on 16 vCPUs (AMD EPYC, Intel Xeon).", "r²SCAN+rVV10 elastic constants in VASP, with no result: 694 s on 16 vCPUs (Intel Xeon)."]}